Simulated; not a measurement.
{"formula": "Y6Ge2SiSe3", "space_group": "C2/m", "property": "band gap", "method": {"name": "HSE06, without phonons or spin–orbit coupling", "program": "dft", "known_error": "In our tests HSE06 closed several narrow gaps, of up to 0.3 eV, and an optical one of 0.75 eV. A zero can also be false where the real crystal has a lower symmetry."}, "notes": ["The calculation keeps the crystal's symmetry, so it could miss a gap that needs orbitals or charges to order, or atoms to pair."], "values": {"band_gap_eV": 0.0}, "structure": {"cell": {"a": 18.01, "b": 4.105, "c": 8.272, "beta": 103.84}, "sites": [["Y", "4i", 0.1632, 0, 0.0903], ["Y", "4i", 0.1697, 0, 0.5757], ["Y", "4i", 0.4971, 0, 0.7583], ["Ge", "4i", 0.3334, 0, 0.6669], ["Si", "2a", 0, 0, 0], ["Se", "2c", 0, 0, 0.5], ["Se", "4i", 0.3332, 0, 0.1667]], "relaxed_in": "r²SCAN+rVV10", "starting_structure": "a calculated one from the Alexandria database"}, "ground_state": {"method": "r²SCAN+rVV10", "program": "dft", "energy_above_hull_meV_per_atom": 24, "band_gap_eV": 0.0, "magnetic_order": "none"}, "run_times": {"this_property": ["HSE06 single point with band energies (12 atoms, 80 k-points, bands at 6 k-points): 41 s on 16 vCPUs (AMD EPYC)."]}}